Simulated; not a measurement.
{"step": "Si(CH3)3(OC(CH3)(CHC(CH3)(O)))* → acac* + Si(CH3)3*", "abbreviations": {"acac": "acetylacetonate, C5H7O2"}, "face": "Ru(0001)", "about": "Part of a network of reactions for the thermal atomic layer deposition of Ru on itself. The slab was cut from the crystal at rev-vdW-DF2's lattice (a = 2.711, c = 4.276 Å), and is 6.4 Å thick, with its lowest 50% of atoms held. In rev-vdW-DF2's tests of this slab with Cl, CO and an adatom, a finer k-mesh than the energies' moved an energy of adsorption by up to 0.01 eV (0.5%), a wider cell (where the site was the same) by 0.01 eV (0.6%), and more held layers by 0.07 eV (3.3%), where the percentages are of those energies' mean size.", "method": "Plane-wave PAW DFT in our DFT code. rev-vdW-DF2 made the structures and vibrations, from starts that learned potentials proposed, and r²SCAN+rVV10, optB88-vdW and RPBE are single points on those structures. optB88-vdW is close kin to rev-vdW-DF2, so their agreement shows little, and RPBE has no dispersion, so it binds large fragments too weakly. A star marks what is adsorbed. Each fragment is alone in its cell on a clean face, where a film that grows is crowded and rough. Energies are electronic, with no zero-point energy unless they say so. The slab is Ru100, with its lowest 50 atoms held, in a cell of 1.59 nm² by 25 Å, with a dipole correction. Its k-mesh is 2×2 shifted for structures and 3×3 shifted for energies, which are extrapolated from a Gaussian smearing of 0.2 eV. Each energy had a search for lower electronic states. rev-vdW-DF2's also tested for a magnet, and the other methods have spin only where it found one. Wavenumbers are with the slab held still, so by the reduced mass the stretch of a bond to one of its atoms is too low, by up to about half where that atom is much the lighter. Reactants and products are each at their lowest found, and apart, from runs that aren't among those timed here. For a metal complex that any cycle doses, a whole silane, H2, O2, O3 and N2O, that is only among the forms in which it lands from the gas. Free molecules and solids were relaxed in rev-vdW-DF2 too, in cells and meshes of their own, and each method has one cutoff for them and the slab. Atoms count as bonded within 1.22 times the sum of their covalent radii plus 0.1 Å, and hollows of different stacking aren't told apart.", "search": "The learned potential PET-MAD began 18 scans and 40 guesses with the bonds half made, and refined the lowest, which it also tried at 24 other places. Another learned potential climbed from 32 copies of the lowest tops. DFT tried 2 of the lowest paths, and a lower one may exist. Moves between sites and conformers are taken to be faster than the step. One calculator jumped between all these structures, which is the likely cause of any warning on its trajectory's energy.", "known_errors": ["Against 15 barriers of small molecules on Ru, Rh, Ir and NiAl, derived from measurements (three are those of functionals that match molecular beams, one of them RPBE), the mean absolute error was 0.41 eV (46% of the mean size) in rev-vdW-DF2, 0.50 (55%) in r²SCAN+rVV10, 0.35 (39%) in optB88-vdW and 0.16 (18%) in RPBE. On average rev-vdW-DF2 put the 7 from the gas 0.56 eV (77%) too low, the 5 splittings on the surface 0.29 eV (31%) too low and the 3 recombinations 0.28 eV (22%) too high. In rev-vdW-DF2, 29 differences between them of over 0.2 eV (0.87 on average) were 58% off, and 86% had the right sign. So rev-vdW-DF2 missed our pass mark (0.2 eV and 25%, with differences under 50% off and 85% right in sign). RPBE met it. Trends between faces are barely tested. No measured case had a halogen, a precursor or a large ligand, or was on Mo or a silicide.", "A random 162 steps were searched again on PET-MAD alone, about three times as hard and from another seed. In rev-vdW-DF2 its top was over 0.1 eV lower (about 14% of a typical barrier) in 24, and that much higher in 11. Only 10 of the lower ones were converged saddles that lead to the products, and those were at most 0.5 eV lower.", "As a test of the program alone, VASP made r²SCAN+rVV10 single points on the same structures for 1099 steps of smaller fragments without spin. Its barriers differed from our DFT code's by a mean 0.004 eV (0.6% of their mean size), and by at most 0.03."], "outcome": "The top is a saddle that was converged on DFT's forces, with a negative curvature along its mode. DFT relaxations from its two sides gave the structures before and after it. Those could stop at 0.05 eV/Å, so either may be a shelf and no true minimum.", "top_above_the_reactants_eV": {"rev-vdW-DF2": 0.98, "r²SCAN+rVV10": 0.94, "optB88-vdW": 1.14, "RPBE": 1.32, "range": "0.38 eV, 35% of their mean size (0.20 eV without RPBE)"}, "top_above_the_free_molecule_eV": {"rev-vdW-DF2": -1.57, "r²SCAN+rVV10": -2.11, "optB88-vdW": -1.41, "RPBE": 1.51, "range": "3.62 eV, 219% of their mean size (0.70 eV without RPBE)", "signs": "differ, but only by RPBE's"}, "reaction_energy_eV": {"rev-vdW-DF2": -0.14, "r²SCAN+rVV10": -0.25, "optB88-vdW": 0.1, "RPBE": 0.04, "range": "0.35 eV, 264% of their mean size (0.35 eV without RPBE)", "signs": "differ"}, "rates": {"about": "By transition-state theory, at kT/h over the highest in free energy of the top and the two sides, with no tunnelling, diffusion or count of equivalent paths. Where two fragments meet, a constant is per site, and is to be multiplied by both coverages. The adsorbate's atoms vibrate harmonically on a rigid slab, with imaginary modes and those under 50 cm⁻¹ raised to that, which understates the entropy of what is loosely bound.", "°C": [200, 300, 400], "forward": {"rev-vdW-DF2_zero_point_change_to_the_top_eV": -0.07, "rev-vdW-DF2_prefactor_over_the_top_at_300_°C_per_s": "3.8e+11", "log10_rate_constant_per_s": {"rev-vdW-DF2": [1.9, 3.6, 4.8], "r²SCAN+rVV10": [2.3, 3.9, 5.1], "optB88-vdW": [0.1, 2.1, 3.5], "RPBE": [-1.8, 0.5, 2.2], "range": [4.1, 3.4, 2.9], "range_without_RPBE": [2.2, 1.8, 1.6]}}, "backward": {"rev-vdW-DF2_zero_point_change_to_the_top_eV": -0.01, "rev-vdW-DF2_prefactor_over_the_top_at_300_°C_per_s": "3.0e+12", "log10_rate_constant_per_s": {"rev-vdW-DF2": [0.8, 2.8, 4.2], "r²SCAN+rVV10": [0.0, 2.2, 3.7], "optB88-vdW": [1.5, 3.4, 4.7], "RPBE": [-1.1, 1.3, 3.0], "range": [2.6, 2.1, 1.7], "range_without_RPBE": [1.5, 1.2, 1.0]}}, "from_the_gas": {"about": "Of an ideal gas that is trapped at every collision, and then either leaves or takes this step, on 15 sites a nm².", "collisions_per_site_and_s_at_10_Pa": [6200.0, 5600.0, 5200.0], "log10_chance_per_collision": {"rev-vdW-DF2": [0.0, 0.0, 0.0], "r²SCAN+rVV10": [0.0, 0.0, 0.0], "optB88-vdW": [0.0, 0.0, 0.0], "RPBE": [-24.6, -21.9, -20.0], "range": [24.6, 21.9, 20.0], "range_without_RPBE": [0.0, 0.0, 0.0]}}}, "in_rev-vdW-DF2": {"apart": {"Si(CH3)3(OC(CH3)(CHC(CH3)(O)))*": "C to 1 Ru (×3); O to 2 Ru; O to 1 Ru", "acac*": "C to 1 Ru (×2); O to 2 Ru (×2); C to 2 Ru", "Si(CH3)3*": "C to 1 Ru (×2); Si to 3 Ru"}, "along_the_path": {"before": {"eV_against_the_top_on_the_structures_mesh": -0.85, "parting_O14–Si15_Å": 1.72, "bonded": "O to 1 Ru (×2); C to 1 Ru (×2)"}, "top": {"eV_against_the_top_on_the_structures_mesh": 0.0, "parting_O14–Si15_Å": 1.85, "bonded": "O to 1 Ru (×2); C to 1 Ru (×3); Si to 2 Ru; H to 1 Ru (×2)"}, "after": {"eV_against_the_top_on_the_structures_mesh": -0.36, "parting_O14–Si15_Å": 2.64, "bonded": "O to 1 Ru; C to 1 Ru (×4); O to 2 Ru; Si to 3 Ru; H to 1 Ru"}}, "at_the_top": {"bonds_to_the_slab_Å": {"O6–Ru(s)": [2.04], "C7–Ru(s)": [2.24], "C9–Ru(s)": [2.14], "O14–Ru(s)": [2.12], "Si15–Ru(s)": [2.71, 3.0], "C16–Ru(s)": [2.44], "H17–Ru(s)": [1.94], "H25–Ru(s)": [2.0]}, "own_bonds_Å": {"C1–C5": 1.5, "C5–O6": 1.32, "C5–C7": 1.42, "C7–C9": 1.5, "C9–C10": 1.52, "C9–O14": 1.48, "O14–Si15": 1.85, "Si15–C16": 1.96, "C16–H17": 1.15, "Si15–C20": 1.9, "Si15–C24": 1.89}, "bader_charge_e": -0.74, "bader_charges_e": {"C1": 0.01, "C5": 0.63, "O6": -1.07, "C7": -0.13, "C9": 0.25, "C10": 0.03, "O14": -1.19, "Si15": 2.56, "C16": -0.71, "C20": -0.66, "C24": -0.73}, "work_function_eV": {"clean": 5.29, "with_it": 4.35}, "d_band_centre_of_the_bonded_atoms_when_clean_eV": -1.46, "largest_move_of_a_slab_atom_Å": 0.07, "wavenumbers_cm-1": "124i 52 89 95 99 101 116 162 185 200 204 213 224 235 236 247 251 276 285 300 315 351 376 422 443 471 523 545 566 589 616 651 667 703 724 746 773 785 811 833 870 904 971 982 1004 1042 1147 1148 1236 1248 1274 1292 1301 1314 1336 1345 1369 1382 1403 1408 1413 1417 1422 1427 1430 2356 2482 2802 2902 2921 2933 2939 2945 2978 3002 3019 3022 3024 3031 3039 3047", "structure_Å": "C1 0.00 0.00 2.96; H2 0.70 -0.83 3.07; H3 -0.26 0.42 3.95; H4 0.50 0.83 2.41; C5 -1.28 -0.41 2.28; O6 -2.14 0.57 2.05; C7 -1.64 -1.78 2.16; H8 -0.97 -2.46 2.69; C9 -3.07 -2.20 2.01; C10 -4.05 -1.73 3.07; H11 -5.05 -2.14 2.89; H12 -4.11 -0.63 3.05; H13 -3.72 -2.04 4.08; O14 -3.15 -3.67 1.90; Si15 -2.18 -5.15 2.47; C16 -0.65 -6.37 2.49; H17 -0.19 -7.08 1.72; H18 0.21 -5.82 2.89; H19 -1.00 -7.12 3.23; C20 -1.76 -4.43 4.18; H21 -2.53 -3.75 4.56; H22 -1.67 -5.28 4.89; H23 -0.79 -3.91 4.20; C24 -3.70 -6.25 2.72; H25 -4.22 -6.84 1.89; H26 -4.51 -5.66 3.16; H27 -3.40 -7.07 3.40; Ru(s) -2.25 0.72 0.02; Ru(s) -0.89 -1.64 0.06; Ru(s) -3.59 -1.66 0.00; Ru(s) -2.23 -3.99 0.02; Ru(s) -0.87 -6.35 0.06; Ru(s) -3.61 -6.37 0.05"}}, "notes": ["Si(CH3)3(OC(CH3)(CHC(CH3)(O)))* is taken as it lands from the gas, with no full bond from its Si to the slab. A form with one may be much lower, and may be the one in which it lands on another face.", "Whatever has over nine atoms other than H is in a wider cell than the rest. Each energy is taken against its own cell's clean slab.", "In RPBE the reactant lies above the free molecule at this structure, so that method's rates here mean little."], "run_times": ["a search for a fragment's poses with the learned potential PET-MAD (127 atoms): 1,638 s on 16 vCPUs (AMD EPYC).", "a search for a step's saddles with the learned potential PET-MAD (127 atoms): 4,432 s on 16 vCPUs (Intel Xeon).", "rev-vdW-DF2 search for a saddle and its ends in our DFT code, with the learned potential PET-MAD choosing the steps (127 atoms): 1,620 s on 16 vCPUs (AMD EPYC).", "rev-vdW-DF2 relaxation of a slab in our DFT code (100 atoms): 82 s on 16 vCPUs (AMD EPYC).", "rev-vdW-DF2 single point on a slab in our DFT code, with a search for lower electronic states, 3 runs (100 to 127 atoms): 47 to 1,201 s each on 16 vCPUs (AMD EPYC).", "r²SCAN+rVV10 single point on a slab in our DFT code, with a search for lower electronic states, 2 runs (100 to 127 atoms): 266 to 732 s each on 16 vCPUs (AMD EPYC, Intel Xeon).", "optB88-vdW single point on a slab in our DFT code, with a search for lower electronic states, 2 runs (100 to 127 atoms): 78 to 145 s each on 16 vCPUs (AMD EPYC).", "RPBE single point on a slab in our DFT code, with a search for lower electronic states, 2 runs (100 to 127 atoms): 54 to 261 s each on 16 vCPUs (AMD EPYC, Intel Xeon).", "searches for saddles and their ends with a learned potential, and not DFT (127 atoms): 11 s on one shared H100.", "rev-vdW-DF2 force constants of an adsorbate by finite differences in our DFT code, 5 runs (127 atoms): 978 to 1,855 s each on 16 vCPUs (AMD EPYC, Intel Xeon)."]}